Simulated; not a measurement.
{"formula": "KTbP2O7·2H2O", "space_group": "P2_1/c", "property": "refractive index and optical absorption", "method": {"name": "r²SCAN by independent particles, moved to HSE06's gap, without excitons, local fields, phonons or spin–orbit coupling", "program": "our DFT code", "known_error": "We have no test with 4f electrons held in the core, and in our tests on 54 other crystals with direct gaps over 1.2 eV, it missed the refractive index measured below the gap by 3% on average."}, "notes": ["The 4f electrons of Tb are held in the core, so every transition from or to them is missing, and the real crystal can absorb light below these onsets.", "The onsets share the error of HSE06's gap. In our tests on 19 crystals other than halides to which it gave over 6 eV, HSE06 missed the measured gap, mostly an edge of absorption, by 0.65 eV on average, and was usually too narrow.", "The remaining notes are on the crystal's structure and ground state.", "Tb is calculated as trivalent, with its 4f electrons held in the core, so their moment and levels are left out. Its PAW file is pslibrary's, regenerated with an added f projector that was set by agreement with VASP.", "Tb's filled 4f level can really lie above the anions' bands, and narrow the gap greatly.", "The gap in r²SCAN is usually too narrow, unless a real 4f level lies inside it."], "values": {"refractive_index_at_long_wavelengths": 1.56, "electronic_permittivity": 2.43, "refractive_index_at_589_nm": 1.57, "refractive_index_at_589_nm_by_polarisation": {"at 36° from a": 1.56, "at 33° from c": 1.57, "along b": 1.57}, "birefringence_at_long_wavelengths": 0.017, "birefringence_at_589_nm": 0.017, "abbe_number": 77, "onset_of_direct_absorption_at_1_per_μm_eV": 7.88, "onset_above_band_gap_eV": 1.0, "onset_of_direct_absorption_at_10_per_μm_eV": 8.36, "direct_absorption_at_589_nm_per_μm": 0, "efficiency_of_an_ideal_solar_cell_0.5_μm_thick_by_direct_absorption_percent": 0.0}, "structure": {"cell": {"a": 7.731, "b": 10.483, "c": 10.142, "beta": 92.96}, "sites": [["K", "4e", 0.2481, 0.2198, 0.3493], ["Tb", "4e", 0.2487, 0.6194, 0.1692], ["H", "4e", 0.0361, 0.1904, 0.0403], ["H", "4e", 0.2106, 0.494, 0.4547], ["H", "4e", 0.0769, 0.0764, 0.1314], ["H", "4e", 0.3443, -0.1082, 0.958], ["P", "4e", 0.1056, 0.605, 0.8335], ["P", "4e", 0.4671, 0.6519, 0.8755], ["O", "4e", -0.0052, 0.5122, 0.2131], ["O", "4e", 0.085, 0.7142, 0.7358], ["O", "4e", 0.0746, 0.6458, 0.9742], ["O", "4e", 0.1226, 0.124, 0.058], ["O", "4e", 0.2758, 0.5524, 0.4001], ["O", "4e", 0.3063, 0.5569, 0.8327], ["O", "4e", 0.3704, 0.0731, 0.6357], ["O", "4e", 0.4376, 0.694, 0.0159], ["O", "4e", 0.4576, 0.7375, 0.2796]], "relaxed_in": "r²SCAN", "starting_structure": "a calculated one from the Materials Project"}, "ground_state": {"method": "r²SCAN", "program": "our DFT code", "energy_above_hull_meV_per_atom": 22, "magnetic_order_without_4f_moments": "none"}, "notes_on_the_results": {"notes": ["Every transition is moved up by 1.13 eV, which makes the least direct gap 6.88 eV, as in HSE06. That is also its band gap.", "The transition across r²SCAN's least direct gap, at Γ, is forbidden or nearly so: its Kane energy 2|p|²/m is under 0.01 eV. The first transition at that point whose mean Kane energy is 1 eV or more lies 1.52 eV higher.", "Direct absorption that is under 1 per μm, but can still matter in a thick piece, begins at the least direct gap of 6.88 eV.", "Some polarisation reaches 1 per μm at 7.84 eV, and at 7.95 eV all of them do, a spread of 0.10 eV. The first polarisation lies along c and the last at 22° from a, 65° apart.", "Up to 14 eV, the mean ε₂, smoothed by 0.1 eV, has a peak of 2.7 at 10.5 eV."]}, "run_times": {"this_property": ["Our DFT code, HSE06 single point with band energies (68 atoms, 8 k-points, bands at 4 k-points): 6.0 min on 32 vCPUs (AMD EPYC).", "Our DFT code, r²SCAN single point with independent-particle optics (68 atoms, 24 k-points, 392 bands, k·p interpolation between the k-points): 86 s on 16 vCPUs (Intel Xeon).", "Our DFT code, r²SCAN single point with independent-particle optics (68 atoms, 24 k-points, 1 k-point for the optics, 149 empty bands): 46 s on 16 vCPUs (AMD EPYC).", "Together these used 3.8 vCPU-hours."]}}